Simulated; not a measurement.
{"formula": "Ba2La2O5", "space_group": "Pnma", "property": "Seebeck coefficient against doping and temperature", "of": {"carriers": "holes"}, "method": {"name": "Boltzmann equation at a constant relaxation time, on HSE06's bands with spin–orbit coupling, as our own script fitted them to its levels and r²SCAN's", "program": "The DFT code and BoltzTraP2 26.3.1", "known_error": "In our only tests with gaps over 1 eV in r²SCAN, on three oxides and TiCoSb, whose gaps reach 2.2 eV, it fell short of all 14 measured coefficients, typically by a third. Our checks add no k-points between the lines that a note describes, so a value can occasionally be off by several times what they show, above all where many bands cross near an edge, as in a supercell."}, "notes": ["Each mass is that of one parabolic band with as many holes and the same conductivity or Seebeck coefficient.", "While one sign of carrier conducts, the coefficient depends on how the relaxation time changes with energy, and not on its length. The second set of values has scattering in proportion to the density of states, which in doped crystals missed measurements by more, nearly always falling short, and sometimes had the wrong sign.", "The highest power factor is sought among the dopings of 10¹⁷ to 10²¹ per cm³ that give the coefficient the carriers' own sign, and leave the Fermi level within 0.5 eV of the gap.", "Doping only moves the Fermi level in the static crystal's bands, which is crude at 10²¹ per cm³. Phonon drag and polarons are left out, and whether the crystal can be so doped or so heated isn't calculated.", "The remaining notes are on the crystal's structure and ground state.", "The gap in r²SCAN is typically 20 to 30% too narrow, by our tests."], "caution": "Some of these results are doubtful; see the notes after them.", "values": {"net_doping_per_cm3": [1e+18, 1e+19, 1e+20, 1e+21], "seebeck_coefficient_microvolt_per_K": {"300 K": [636, 440, 258, 122], "600 K": [745, 547, 350, 159], "900 K": [775, 576, 378, 177]}, "seebeck_coefficient_with_scattering_by_density_of_states_microvolt_per_K": {"300 K": [555, 358, 168, 102], "600 K": [691, 494, 302, 151], "900 K": [753, 554, 358, 174]}, "seebeck_coefficient_by_axis_microvolt_per_K": {"a": {"300 K": [636, 440, 258, 121], "600 K": [744, 546, 349, 157], "900 K": [773, 575, 376, 176]}, "b": {"300 K": [null, null, null, null], "600 K": [null, null, null, null], "900 K": [null, null, null, null]}, "c": {"300 K": [636, 439, 258, 123], "600 K": [746, 548, 352, 160], "900 K": [776, 578, 380, 179]}}, "conductivity_over_relaxation_time_1e18_per_ohm_m_s": {"300 K": [0.02, 0.2, 1.9, 18], "600 K": [0.018, 0.18, 1.8, 17], "900 K": [0.017, 0.17, 1.7, 16]}, "conductivity_over_relaxation_time_by_axis_1e18_per_ohm_m_s": {"a": {"300 K": [0.03, 0.3, 2.9, 27], "600 K": [0.027, 0.27, 2.7, 26], "900 K": [0.025, 0.25, 2.5, 24]}, "b": {"300 K": [null, null, null, null], "600 K": [null, null, null, null], "900 K": [null, null, null, null]}, "c": {"300 K": [0.03, 0.3, 2.9, 27], "600 K": [0.027, 0.27, 2.7, 26], "900 K": [0.026, 0.26, 2.5, 25]}}, "fermi_level_below_the_valence_band_top_eV": {"300 K": [-0.13, -0.07, 0.0, 0.09], "600 K": [-0.31, -0.2, -0.07, 0.07], "900 K": [-0.52, -0.34, -0.16, 0.04]}, "conductivity_mass_in_electron_masses": {"300 K": [1.4, 1.4, 1.5, 1.6], "600 K": [1.6, 1.6, 1.6, 1.6], "900 K": [1.7, 1.7, 1.7, 1.7]}, "seebeck_mass_in_electron_masses": {"300 K": [3.0, 3.1, 3.4, 4.6], "600 K": [3.5, 3.5, 3.5, 3.3], "900 K": [2.9, 2.9, 2.9, 2.6]}, "highest_power_factor_over_relaxation_time_1e10_W_per_m_K2_s": {"300 K": 27, "600 K": 44, "900 K": 51}, "doping_at_that_power_factor_per_cm3": {"300 K": 8e+20, "600 K": 8e+20, "900 K": 9e+20}, "seebeck_coefficient_at_that_power_factor_microvolt_per_K": {"300 K": 135, "600 K": 175, "900 K": 188}, "gap_of_these_bands_eV": 3.81}, "structure": {"cell": {"a": 6.579, "b": 17.229, "c": 6.58}, "sites": [["Ba", "8d", 0.0437, 0.1115, 0.4847], ["La", "4a", 0, 0, 0], ["La", "4c", 0.0596, 0.25, 0.9545], ["O", "4c", 0.4094, 0.25, 0.8643], ["O", "8d", 0.0501, 0.6396, 0.8991], ["O", "8d", 0.2044, 0.5255, 0.2956]], "relaxed_in": "r²SCAN", "starting_structure": "a calculated one from the Alexandria database"}, "ground_state": {"method": "r²SCAN", "program": "dft", "energy_above_hull_meV_per_atom": 70, "magnetic_order": "none"}, "notes_on_the_results": {"notes": ["The bands are r²SCAN's, corrected by a fit to HSE06's own levels at 34 k-points. Near the edges the fit misses a point that is left out of it by about 2 meV, on average.", "The bands have a gap of 3.81 eV, against a gap of 2.84 eV in r²SCAN with spin–orbit coupling. HSE06 places f bands only roughly, so these results would be unreliable if the narrow f bands of La lay near a band edge, which this calculation doesn't tell.", "The sums count the calculated bands' states within 1.2 eV of the band edges, with BoltzTraP2's limit on the Fermi function's argument (fd._FD_XMAX) set to 60. For the second set, our script finds the mean squared velocity at each energy in bins of 0.005 meV, on up to eight randomly shifted k-meshes.", "BoltzTraP2 interpolated the bands from 387 k-points that symmetry leaves distinct, and misses further points near the edges by about 1 meV. The crystal's lattice planes lie up to 17.2 Å apart, so each k-point near a band edge was put on a line of 16 across the zone, at right angles to those planes. As a check, the sums were repeated with lines of half as many, and with a Fourier series that is smoother from one line to the next, each time with other random shifts. That changes the given tables of Seebeck coefficients and conductivities by 5% or less, with a coefficient's size taken as at least 86 μV/K and at most 500. Any that it changes by over 5%, or doesn't give, is null, as is an axis's coefficient wherever its conductivity is. So is any mass or power factor that rests on one, or itself changes by over 10%, or whose best doping isn't settled. The values along an axis are null wherever it conducts under 2% as well as the best, since the fit's errors of a few meV can exceed the bands' own dispersion along it.", "The values without an axis are for grains of all orientations side by side. It can conduct under 5% as well along b as it does at best, so the coefficient there is of little use.", "The remaining notes are on the crystal's structure and ground state.", "Another structure of this formula, one built by analogy in space group Pbam, lies 12 meV per atom below the crystal."]}, "run_times": {"this_property": ["r²SCAN+SOC single point with band energies, 7 runs (36 atoms, 18 k-points): from 41 s (bands at 4 k-points) to 3.2 min (bands at 50 k-points) on 16 vCPUs (Intel Xeon), summing to 14 min.", "Gaussian-process model of a hybrid's correction to the bands, 3 runs: 1 to 2 s each on 4 vCPUs (AMD EPYC), summing to 5 s.", "HSE06+SOC single point with band energies, 5 runs (36 atoms, 9 k-points, bands at 6 k-points, light settings): 12 to 20 min each on 8 vCPUs (Intel Xeon), summing to 84 min.", "r²SCAN+SOC single point with band energies, 6 runs (36 atoms, 18 k-points): from 3.4 min to 8.6 min (both of those: bands at 46 k-points) on 16 vCPUs (Intel Xeon), summing to 32 min.", "BoltzTraP2, band interpolation and Boltzmann transport, 3 runs (36 atoms, 28 bands): from 40 s (210 irreducible k-points) to 60 s (387 irreducible k-points) on 4 vCPUs (AMD EPYC), summing to 2.6 min.", "Together these used 24 vCPU-hours."]}}